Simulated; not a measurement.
{"formula": "Pd3TiSe4", "space_group": "P-43m", "property": "plasma frequency and Fermi velocity", "method": {"name": "r²SCAN+rVV10", "program": "The DFT code and BoltzTraP2 26.3.1", "known_error": "In our tests on 28 metals, its plasma frequencies missed the measured ones by 13% in the median and were mostly too high, most of all in the magnets Fe and FeSn, at 1.7 and 2.6 times the measured."}, "notes": ["BoltzTraP2 interpolated the bands from 55 irreducible k-points. The sums over the Fermi surface are at 300 K, without spin–orbit coupling. The plasma frequency is Drude's, unscreened. All electrons are taken to have one mean free path λ, which isn't calculated. Correlations that make electrons heavier are left out."], "structure": {"cell": {"a": 5.749}, "sites": [["Pd", "3c", 0, 0.5, 0.5], ["Ti", "1b", 0.5, 0.5, 0.5], ["Se", "4e", 0.253, 0.253, 0.253]], "relaxed_in": "r²SCAN+rVV10", "starting_structure": "a calculated one from the Alexandria database"}, "values": {"plasma_frequency_eV": 2.71, "rms_fermi_velocity_1e5_m_per_s": 3.31, "resistivity_times_mean_free_path_1e-16_ohm_m2": 23.8}, "ground_state": {"method": "r²SCAN+rVV10", "program": "dft", "energy_above_hull_meV_per_atom": 161, "magnetic_order": "none"}, "notes_on_the_results": {"notes": ["On their own k-mesh, these sums have 0.61 states per eV and atom at the Fermi level."]}, "run_times": {"this_property": ["r²SCAN+rVV10 single point with band energies, 2 runs (8 atoms, 256 k-points): 10 s (bands at 28 k-points) and 13 s (bands at 55 k-points) on 4 vCPUs (AMD EPYC).", "r²SCAN+rVV10 single point with band energies (8 atoms, 256 k-points, bands at 320 k-points): 26 s on 16 vCPUs (AMD EPYC).", "BoltzTraP2, band interpolation and Boltzmann transport, 2 runs (8 atoms, 3 bands): 2 s (28 irreducible k-points) and 2 s (55 irreducible k-points) on 4 vCPUs (AMD EPYC).", "Together these used 8.7 vCPU-minutes."]}}